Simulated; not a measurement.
{"formula": "CsTlAg2F6", "space_group": "R3", "property": "electric field gradients and quadrupole couplings", "method": {"name": "r²SCAN", "program": "dft", "known_error": "In our tests on 74 crystals, 83 quadrupole couplings of various elements lay typically 10% from the measured ones, and within 25% four times in five, though small ones can be far off."}, "notes": ["The gradients are for atoms at rest. Vzz is the tensor's principal value of largest size. A coupling is the size of eQVzz/h, for the isotope's tabulated quadrupole moment Q (Stone, IAEA, INDC(NDS)-0833, 2021). A site's number counts its element's sites in the structure's order.", "Spin–orbit coupling is left out, which can move the gradients at and beside Tl. In our tests it moved some heavy elements' by next to nothing, and Bi's in Bi₂Se₃ by over half.", "We haven't compared a gradient at Tl with measurement, so the known error doesn't cover it.", "The remaining notes are on the crystal's structure and ground state.", "r²SCAN puts Cu's and Ag's filled d levels too high, so such a compound's gap is typically 1 to 2 eV too narrow, and can close."], "caution": "Some of these results are doubtful; see the notes after them.", "structure": {"cell": {"a": 6.202, "c": 16.76}, "sites": [["Cs", "3a", 0, 0, 0], ["Tl", "3a", 0, 0, 0.4668], ["Ag", "3a", 0, 0, 0.2646], ["Ag", "3a", 0, 0, 0.7895], ["F", "9b", 0.0336, 0.3563, 0.1974], ["F", "9b", 0.0339, 0.5634, 0.0457]], "relaxed_in": "r²SCAN", "starting_structure": "a calculated one from the Alexandria database"}, "values": {"sites": {"Cs": {"Vzz_1e21_V_per_m2": 9.37, "asymmetry": 0.0, "Vzz_axis": "along c", "isotope": "133Cs", "quadrupole_coupling_size_MHz": 0.777, "highest_NQR_line_MHz": 0.167}, "Tl": {"Vzz_1e21_V_per_m2": -1.8, "asymmetry": 0.0}, "Ag1": {"Vzz_1e21_V_per_m2": -1.45, "asymmetry": 0.0}, "Ag2": {"Vzz_1e21_V_per_m2": 2.64, "asymmetry": 0.0}, "F1": {"Vzz_1e21_V_per_m2": 10.0, "asymmetry": 0.5}, "F2": {"Vzz_1e21_V_per_m2": -6.64, "asymmetry": 0.93}}}, "ground_state": {"method": "r²SCAN", "program": "dft", "energy_above_hull_meV_per_atom": 60, "magnetic_order": "none"}, "notes_on_the_results": {"notes": ["Where the asymmetry is near 1, Vzz's sign and axis say little."]}, "run_times": {"this_property": ["r²SCAN single point with electric field gradients (10 atoms, 6×6×6 k-mesh): 26 s on 4 vCPUs (Intel Xeon)."]}}